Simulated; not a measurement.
{"formula": "ZnTaO3", "space_group": "P-1", "property": "Seebeck coefficient against doping and temperature", "of": {"carriers": "electrons"}, "method": {"name": "Boltzmann equation at a constant relaxation time, on HSE06's bands with spin–orbit coupling, as our own script fitted them to its levels and r²SCAN's", "program": "The DFT code and BoltzTraP2 26.3.1", "known_error": "In our only tests with gaps over 1 eV in r²SCAN, on three oxides and TiCoSb, whose gaps reach 2.2 eV, it fell short of all 14 measured coefficients, typically by a third. Our checks add no k-points between the lines that a note describes, so a value can occasionally be off by several times what they show, above all where many bands cross near an edge, as in a supercell."}, "notes": ["Each mass is that of one parabolic band with as many electrons and the same conductivity or Seebeck coefficient.", "While one sign of carrier conducts, the coefficient depends on how the relaxation time changes with energy, and not on its length. The second set of values has scattering in proportion to the density of states, which in doped crystals missed measurements by more, nearly always falling short, and sometimes had the wrong sign.", "Doping only moves the Fermi level in the static crystal's bands, which is crude at 10²¹ per cm³. Phonon drag and polarons are left out, and whether the crystal can be so doped or so heated isn't calculated.", "The remaining notes are on the crystal's structure and ground state.", "The gap of an oxide of Zn, Cd, In or tetravalent Sn in r²SCAN is often half the real one."], "caution": "Some of these results are doubtful; see the notes after them.", "values": {"net_doping_per_cm3": [1e+18, 1e+19, 1e+20, 1e+21], "seebeck_coefficient_microvolt_per_K": {"300 K": [-496, -299, -124, -44], "600 K": [-604, -407, -222, -84], "900 K": [-672, -474, -282, -120]}, "seebeck_coefficient_with_scattering_by_density_of_states_microvolt_per_K": {"300 K": [-464, -267, -74, -39], "600 K": [-534, -336, -144, -48], "900 K": [-590, -392, -200, -62]}, "seebeck_coefficient_by_axis_microvolt_per_K": {"best conducting": {"300 K": [-493, -296, -116, -47], "600 K": [-589, -392, -207, -85], "900 K": [-668, -471, -287, -117]}, "second": {"300 K": [-500, -304, -135, -39], "600 K": [-620, -424, -238, -82], "900 K": [-674, -475, -275, -122]}, "third": {"300 K": [null, null, null, -67], "600 K": [null, null, null, -118], "900 K": [-751, -553, -355, -154]}}, "conductivity_over_relaxation_time_1e18_per_ohm_m_s": {"300 K": [0.054, 0.54, 5.2, 38], "600 K": [0.048, 0.48, 4.6, 37], "900 K": [0.043, 0.43, 4.2, 35]}, "conductivity_over_relaxation_time_by_axis_1e18_per_ohm_m_s": {"best conducting": {"300 K": [0.094, 0.94, 8.9, 65], "600 K": [0.078, 0.78, 7.2, 62], "900 K": [0.065, 0.65, 6.3, 57]}, "second": {"300 K": [0.067, 0.67, 6.6, 48], "600 K": [0.066, 0.66, 6.5, 48], "900 K": [0.062, 0.62, 6.0, 47]}, "third": {"300 K": [null, null, null, 1.8], "600 K": [null, null, null, 1.9], "900 K": [0.0014, 0.014, 0.15, 1.9]}}, "fermi_level_above_the_conduction_band_bottom_eV": {"300 K": [-0.09, -0.02, 0.07, 0.25], "600 K": [-0.23, -0.11, 0.02, 0.24], "900 K": [-0.4, -0.23, -0.04, 0.22]}, "conductivity_mass_in_electron_masses": {"300 K": [0.52, 0.52, 0.54, 0.74], "600 K": [0.58, 0.58, 0.61, 0.76], "900 K": [0.66, 0.66, 0.68, 0.81]}, "seebeck_mass_in_electron_masses": {"300 K": [1.0, 1.0, 1.0, 1.5], "600 K": [1.2, 1.2, 1.3, 1.5], "900 K": [1.3, 1.3, 1.4, 1.5]}, "highest_power_factor_over_relaxation_time_1e10_W_per_m_K2_s": {"300 K": 12, "600 K": 31, "900 K": 52}, "doping_at_that_power_factor_per_cm3": {"300 K": 4e+20, "600 K": 4e+20, "900 K": 7e+20}, "seebeck_coefficient_at_that_power_factor_microvolt_per_K": {"300 K": -80, "600 K": -129, "900 K": -146}, "with_a_coefficient_of_at_least_100_microvolt_per_K": {"highest_power_factor_over_relaxation_time_1e10_W_per_m_K2_s": {"300 K": 9.3}, "doping_at_that_power_factor_per_cm3": {"300 K": 2e+20}, "seebeck_coefficient_at_that_power_factor_microvolt_per_K": {"300 K": -101}}, "gap_of_these_bands_eV": 2.67}, "structure": {"cell": {"a": 3.841, "b": 3.895, "c": 9.362, "alpha": 89.49, "beta": 78.11, "gamma": 87.16}, "sites": [["Zn", "2i", 0.223, 0.2854, 0.0046], ["Ta", "2i", 0.3246, 0.9655, 0.3519], ["O", "2i", 0.2027, 0.0055, 0.5926], ["O", "2i", 0.3285, 0.4876, 0.3537], ["O", "2i", 0.4244, 0.9919, 0.1449]], "relaxed_in": "r²SCAN", "starting_structure": "a calculated one from the Alexandria database"}, "ground_state": {"method": "r²SCAN", "program": "dft", "energy_above_hull_meV_per_atom": 122, "magnetic_order": "none"}, "notes_on_the_results": {"notes": ["The bands are r²SCAN's, corrected by a fit to HSE06's own levels at 57 k-points. Near the edges the fit misses a point that is left out of it by about 2 meV, on average.", "The bands have a gap of 2.67 eV, against a gap of 2.09 eV in r²SCAN with spin–orbit coupling.", "Within 0.3 eV of their bottom, the conduction bands have minima at Γ (one valley), at a point near k = (0.47, −0.11, 0.19) (2 valleys, 0.12 eV higher) and at the zone-boundary point k = (0, 0.5, 0) (one valley, 0.25 eV higher). Here k is in the reciprocal axes of the conventional cell. Valleys with a barrier of under 15 meV between them count as one. Where two bands cross, the interpolation can make the crossing look like a valley.", "The sums count the calculated bands' states within 1.2 eV of the band edges, with BoltzTraP2's limit on the Fermi function's argument (fd._FD_XMAX) set to 60. For the second set, our script finds the mean squared velocity at each energy in bins of 0.005 meV, on up to eight randomly shifted k-meshes.", "BoltzTraP2 interpolated the bands from 1,433 k-points that symmetry leaves distinct, and misses further points near the edges by about 1 meV. The crystal's lattice planes lie up to 9.2 Å apart, so each k-point near a band edge was put on a line of 12 across the zone, at right angles to those planes. As a check, the sums were repeated with lines of half as many, and with a Fourier series that is smoother from one line to the next, each time with other random shifts. That changes the given tables of Seebeck coefficients and conductivities by 1% or less, with a coefficient's size taken as at least 86 μV/K and at most 500. The values along an axis are null wherever it conducts under 2% as well as the best, since the fit's errors of a few meV can exceed the bands' own dispersion along it.", "The values without an axis are for grains of all orientations side by side. In so low a symmetry the axes are the conductivity's principal ones, which are found anew at each doping and temperature. It can conduct under 5% as well along the third as it does at best, so the coefficient there is of little use.", "The highest power factor is sought among the dopings of 10¹⁷ to 10²¹ per cm³ that give the coefficient the carriers' own sign, and leave the Fermi level within 0.5 eV of the gap. At 300 K its coefficient is under 100 μV/K in size, so the carriers' own conduction of heat would leave a poor thermoelectric."]}, "run_times": {"this_property": ["r²SCAN+SOC single point with band energies, 8 runs (10 atoms, 72 k-points): from 9 s (bands at 20 k-points) to 49 s (bands at 151 k-points) on 16 vCPUs, summing to 2.9 min.", "Gaussian-process model of a hybrid's correction to the bands, 3 runs: 2 s each on 4 vCPUs (AMD EPYC), summing to 6 s.", "HSE06+SOC single point with band energies, 2 runs (10 atoms, 36 k-points, light settings): 48 s (bands at 21 k-points) and 56 s (bands at 16 k-points) on 16 vCPUs (AMD EPYC).", "r²SCAN+SOC single point with band energies, 5 runs (10 atoms, 72 k-points): from 39 s to 1.8 min (both of those: bands at 152 k-points) on 16 vCPUs (Intel Xeon), summing to 4.5 min.", "BoltzTraP2, band interpolation and Boltzmann transport, 3 runs (10 atoms, 4 bands): from 32 s (893 irreducible k-points) to 52 s (1,433 irreducible k-points) on 4 vCPUs (AMD EPYC), summing to 2.2 min.", "BoltzTraP2, band interpolation and search for valleys (10 atoms, 4 bands, 677 irreducible k-points): 13 s on 4 vCPUs (AMD EPYC).", "Together these used 2.6 vCPU-hours."]}}